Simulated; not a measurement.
{"formula": "Ta2Cr3Si", "space_group": "P6_3/mmc", "property": "plasma frequency and Fermi velocity", "method": {"name": "r²SCAN", "program": "The DFT code and BoltzTraP2 26.3.1", "known_error": "In our tests on 28 metals, its plasma frequencies missed the measured ones by 13% in the median and were mostly too high, most of all in the magnets Fe and FeSn, at 1.7 and 2.6 times the measured."}, "notes": ["BoltzTraP2 interpolated the bands from 280 irreducible k-points. The sums over the Fermi surface are at 300 K, without spin–orbit coupling. The plasma frequency is Drude's, unscreened. All electrons are taken to have one mean free path λ, which isn't calculated. Correlations that make electrons heavier are left out.", "The remaining notes are on the crystal's structure and ground state.", "r²SCAN puts the magnetic metals Cr, Fe and Co too low in energy beside many of their compounds, so one that has been made can seem unstable, most of all where that element is among its competing phases."], "structure": {"cell": {"a": 4.83, "c": 8.062}, "sites": [["Ta", "4f", "1/3", "2/3", 0.0649], ["Cr", "6h", 0.828, 0.656, 0.25], ["Si", "2a", 0, 0, 0]], "relaxed_in": "r²SCAN", "starting_structure": "a calculated one from the Materials Project"}, "values": {"plasma_frequency_eV": 2.54, "rms_fermi_velocity_1e5_m_per_s": 3.32, "resistivity_times_mean_free_path_1e-16_ohm_m2": 26.6, "lowest_plasma_frequency_eV": 2.52, "highest_plasma_frequency_eV": 2.57, "resistivity_times_mean_free_path_along_best_axis_1e-16_ohm_m2": 24.3, "resistivity_times_mean_free_path_along_worst_axis_1e-16_ohm_m2": 27.9}, "ground_state": {"method": "r²SCAN", "program": "dft", "energy_above_hull_meV_per_atom": 22, "magnetic_order": "none"}, "notes_on_the_results": {"notes": ["The plasma frequency is 2.52 eV in the ab plane and 2.57 along c, with a root mean square of 2.54. On their own k-mesh, these sums have 0.30 states per eV and atom at the Fermi level.", "The resistivity times λ is 27.9 × 10⁻¹⁶ Ω m² in the ab plane and 24.3 along c, with a harmonic mean of 26.6."]}, "run_times": {"this_property": ["r²SCAN single point with band energies (12 atoms, 320 k-points, bands at 56 k-points): 18 s on 4 vCPUs (Intel Xeon).", "r²SCAN single point with band energies, 4 runs (12 atoms, 320 k-points): from 11 s (bands at 120 k-points) to 28 s (bands at 320 k-points) on 16 vCPUs (Intel Xeon), summing to 70 s.", "BoltzTraP2, band interpolation and Boltzmann transport, 3 runs (12 atoms, 7 bands): from 3 s (56 irreducible k-points) to 3 s (280 irreducible k-points) on 4 vCPUs (AMD EPYC), summing to 9 s.", "Together these used 20 vCPU-minutes."]}}